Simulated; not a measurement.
{"formula": "Cu2CdSnTeSe3", "space_group": "Cm", "property": "surface energy and work function", "of": {"face": "(2 0 -1)", "terminations": ["CdSe2, with Sn at 0.11 Å beneath it as cut", "Cu2TeSe, with Sn at 2.01 Å beneath it as cut"]}, "method": {"name": "r²SCAN+rVV10 on a slab", "program": "dft", "known_error": "In our r²SCAN tests, work functions were 0.2 eV too low on average and up to 0.7 (37 faces of 16 crystals), and five elements' mean surface energies within 21% of measurement; compounds' are untested."}, "notes": ["The surface stress is rough: in our test on one face of a metal, it went from 0.8 to 1.9 N/m with the mesh and the thickness.", "The cut breaks 4.1 Cu–Se (2.42 Å), 2.1 Cd–Se (2.66 Å) and 2.1 Sn–Te (2.76 Å) bonds per nm², for the two new faces together.", "The slab's two sides differ, so its energy and stress are their means, and any pair of numbers is in the order of the terminations.", "The slab is bare and stoichiometric. A learned potential (PET-OMat) chose its cut and starting positions, from which r²SCAN+rVV10 relaxed it, with its middle held. A reconstruction may have been missed, and no other thickness was tried.", "The values leave out spin–orbit coupling.", "The remaining notes are on the crystal's structure and ground state.", "r²SCAN+rVV10 puts Cu's and Ag's filled d levels too high, so such a compound's gap is typically 0.6 to 1.1 eV too narrow, and can close."], "values": {"mean_surface_energy_J_per_m2": 0.53, "work_function_eV": [5.24, 5.45], "mean_tensile_surface_stress_averaged_over_directions_N_per_m": 0.7, "outer_atoms_move_out_from_slab_middle_A": [{"Cd": -0.54, "Se": 0.01}, {"Cu": -0.57, "Se": 0.07, "Te": 0.34}]}, "structure": {"cell": {"a": 8.385, "b": 8.365, "c": 7.141, "beta": 125.45}, "sites": [["Cu", "4b", 0, 0.237, 0], ["Cd", "2a", 0.4948, 0, 0.4763], ["Sn", "2a", 0.98, 0, 0.4839], ["Te", "2a", 0.383, 0, 0.777], ["Se", "2a", 0.8825, 0, 0.7668], ["Se", "4b", 0.352, 0.257, 0.2074]], "relaxed_in": "r²SCAN+rVV10", "starting_structure": "a calculated one from the Open Quantum Materials Database", "slab": {"atoms": 24, "thickness_A": 12.6, "surface_cell": {"a": 7.17, "b": 7.17, "gamma": 108.6}}}, "ground_state": {"method": "r²SCAN+rVV10", "program": "dft", "energy_above_hull_meV_per_atom": 21, "magnetic_order": "none"}, "notes_on_the_results": {"notes": ["Another cut of this face gives 0.54 J/m², as the mean of its two sides."]}, "run_times": {"this_property": ["The learned potential PET-OMat, first guess at the structure, which DFT may not use (8 atoms): 7 s on 4 vCPUs (Intel Xeon).", "The learned potential PET-OMat, screening and relaxations of candidate slabs, 3 runs (at most 112 atoms): from 38 s (1 face) to 2.3 min (13 faces) on 16 vCPUs (Intel Xeon), summing to 4.0 min.", "r²SCAN+rVV10 relaxation in a fixed cell, 5 runs (cell with vacuum): from 82 s (24 atoms, 36 k-points, 5 steps) to 7.5 min (48 atoms, 24 k-points, 10 steps) on 16 vCPUs (AMD EPYC), summing to 18 min.", "r²SCAN+rVV10 single point, 9 runs: from 48 s (8 atoms, 1,200 k-points) to 3.2 min (16 atoms, 650 k-points) on 16 vCPUs (AMD EPYC), summing to 18 min.", "r²SCAN+rVV10 single point with band energies, 2 runs (cell with vacuum): 3.0 min (24 atoms, 100 k-points, bands at 38 k-points) and 4.7 min (48 atoms, 40 k-points, bands at 17 k-points) on 16 vCPUs (AMD EPYC).", "Together these used 13 vCPU-hours.", "These runs were for 5 cuts of its faces together."]}}